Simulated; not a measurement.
{"formula": "MoPdP2", "space_group": "P6_3/mmc", "property": "orbital make-up of the electronic states", "method": {"name": "r²SCAN, with Löwdin's projections of the states", "program": "our DFT code", "known_error": "In our tests on 61 crystals, our DFT code and VASP agreed within 0.05 eV on a centre and 1 point on a share nine times in ten, but another choice of orbitals often changes a share by 10 to 60% of itself, and typically moves a centre by 0.1 eV, or by 0.3 for an early metal's d and 0.7 for a metal's p."}, "notes": ["Our DFT code projects the states on free atoms' orbitals, made orthogonal by Löwdin's method, and our own script averages over energy, so counts and shares are approximate.", "A shell's centre is the mean energy of the middle 80% of its filled states, over all its element's atoms, and its marks are the means around their 10% and 90% points. Its count includes its share of the bonds, so a formally empty shell has one too.", "Energies are from the Fermi level, and states are counted down to −12 eV, or −17 for Mo 4d and P 3p. A shell may have gaps between its marks, so its centre is a mean and needn't be a level. Weight in a distant band can pull a mark far out, and the centre too.", "Densities of states are of both spins, and are converged to about 5%, except beside narrow peaks and in dips. Those at the Fermi level are averaged over about 0.1 eV, so beside a steep edge they take in its tail.", "The rest of the states lies in shells that aren't named, such as most elements' outer s, or in no orbital, as between the atoms. Most metals' empty p shells aren't projected on, so their neighbours' counts and shares take in part of that weight."], "structure": {"cell": {"a": 3.424, "c": 11.867}, "sites": [["Mo", "2b", 0, 0, 0.25], ["Pd", "2a", 0, 0, 0], ["P", "4f", "1/3", "2/3", 0.1276]], "relaxed_in": "r²SCAN", "starting_structure": "a calculated one from the Alexandria database"}, "values": {"filled_shells": {"Mo 4d": {"electrons_per_atom": 5.4, "centre_eV": -3.6, "lower_mark_eV": -8.2, "upper_mark_eV": -1.2}, "Pd 4d": {"electrons_per_atom": 9.1, "centre_eV": -4.28, "lower_mark_eV": -6.4, "upper_mark_eV": -2.1}, "P 3p": {"electrons_per_atom": 3.5, "centre_eV": -4.71, "lower_mark_eV": -7.0, "upper_mark_eV": -1.5}}, "states_at_the_fermi_level_per_eV_per_atom": 0.24, "mean_states_per_eV_per_atom_in_ranges_from_the_fermi_level": {"−1.5 to 0 eV": 0.32, "−0.3 to 0 eV": 0.19, "0 to 0.3 eV": 0.36, "0 to 1.5 eV": 0.53}, "shares_at_the_fermi_level_percent": {"Mo 4d": 39, "P 3p": 27, "Pd 4d": 20, "the rest": 14}, "states_at_the_fermi_level_per_eV_per_atom_of_its_element": {"Mo 4d": 0.38, "Pd 4d": 0.19, "P 3p": 0.13}}, "ground_state": {"method": "r²SCAN", "program": "our DFT code", "energy_above_hull_meV_per_atom": 76, "magnetic_order": "none"}, "notes_on_the_results": {"notes": ["Within 1.5 eV of the Fermi level the density of states, per eV and atom and averaged over about 0.1 eV, is highest (0.70) at +1.15 eV. Within 1.5 eV of the Fermi level it is lowest (0.17) at −0.20 eV."]}, "run_times": {"this_property": ["Our DFT code, r²SCAN single point with density of states (8 atoms, 432 k-points, 2,904-point k-mesh for the density of states): 33 s on 4 vCPUs (Intel Xeon)."]}}